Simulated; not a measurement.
{"formula": "C10H6Cl4O2P2", "space_group": "P2_1", "property": "effective masses", "method": {"name": "r²SCAN+rVV10 without spin–orbit coupling or phonons, as the bare bands' conductivity masses, averaged over each edge's carriers at 300 K", "program": "The DFT code and BoltzTraP2 26.3.1"}, "notes": ["A carrier's mass is the harmonic mean over directions.", "The distance to the next band is the least at one k-point, among the states within 0.1 eV of the edge.", "Coordinates of k are in the reciprocal axes of the conventional cell.", "The remaining notes are on the crystal's structure and ground state.", "In a crystal of molecules, the gap in r²SCAN+rVV10 was typically 35 to 45% narrower than by G₀W₀ in our tests."], "structure": {"cell": {"a": 8.186, "b": 10.523, "c": 8.583, "beta": 117.07}, "sites": [["C", "2a", 0.0309, 0, 0.4867], ["C", "2a", 0.0595, 0.9866, 0.6596], ["C", "2a", 0.1164, 0.0947, 0.4382], ["C", "2a", 0.16, 0.0775, 0.7793], ["C", "2a", 0.2456, 0.1778, 0.567], ["C", "2a", 0.2509, 0.1749, 0.7363], ["C", "2a", 0.348, 0.2686, 0.8624], ["C", "2a", 0.3707, 0.2634, 0.5473], ["C", "2a", 0.4457, 0.361, 0.8289], ["C", "2a", 0.4633, 0.3538, 0.6745], ["H", "2a", -0.0077, 0.9112, 0.6949], ["H", "2a", 0.0678, 0.4383, 0.6132], ["H", "2a", 0.1712, 0.0779, 0.9101], ["H", "2a", 0.3437, 0.2638, 0.9867], ["H", "2a", 0.4427, 0.9189, 0.3411], ["H", "2a", 0.519, 0.434, 0.924], ["P", "2a", 0.0146, 0.1304, 0.2092], ["P", "2a", 0.4648, 0.2386, 0.3974], ["O", "2a", 0.0737, 0.2467, 0.1551], ["O", "2a", 0.4063, 0.1287, 0.2795], ["Cl", "2a", 0.0183, 0.9681, 0.0862], ["Cl", "2a", 0.2577, 0.6443, 0.86], ["Cl", "2a", 0.2611, 0.7253, 0.4404], ["Cl", "2a", 0.4514, 0.4088, 0.281]], "relaxed_in": "r²SCAN+rVV10", "starting_structure": "a measured one from the Crystallography Open Database"}, "values": {"electron_mass_mₑ": 9.6, "electron_masses_by_direction_mₑ": {"at 9° from [101]": 4.2, "at 6° from [10−1]": 22, "along b": 39}, "electron_density_of_states_mass_mₑ": 12, "effective_density_of_conduction_states_at_300_K_per_cm3": 1e+21, "conduction_bottom_at": "Γ", "distance_to_the_next_conduction_band_eV": 0.0, "hole_mass_mₑ": 6.2, "hole_masses_by_direction_mₑ": {"along [101]": 2.5, "along b": 20, "at 3° from [10−1]": 35}, "hole_density_of_states_mass_mₑ": 8.3, "effective_density_of_valence_states_at_300_K_per_cm3": 6e+20, "valence_top_at": "zone-boundary point k = (0.5, 0, −0.5)", "distance_to_the_next_valence_band_eV": 0.0}, "ground_state": {"method": "r²SCAN+rVV10", "program": "dft", "energy_above_hull_meV_per_atom": 146, "magnetic_order": "none"}, "notes_on_the_results": {"notes": ["The remaining notes are on the crystal's structure and ground state.", "Its volume ends 5% smaller than in the measured structure from which it began. The calculation leaves out thermal and zero-point expansion."], "on_the_method": {"known_error": "We have no test on crystals of molecules or on bands as narrow as its electrons' and holes', whose masses depend strongly on the functional, and whose real carriers often hop as small polarons."}}, "run_times": {"this_property": ["r²SCAN+rVV10 single point with band energies, 5 runs (48 atoms, 16 k-points): from 12 s (bands at 5 k-points) to 87 s (bands at 320 k-points) on 16 vCPUs, summing to 4.4 min.", "BoltzTraP2, band interpolation and Boltzmann transport (48 atoms, 4 bands, 204 irreducible k-points): 3 s on 4 vCPUs (AMD EPYC).", "Together these used 70 vCPU-minutes."]}}